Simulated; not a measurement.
{"formula": "C18H14Cl4N2O6", "space_group": "P-1", "property": "refractive index and optical absorption", "method": {"name": "r²SCAN+rVV10 by independent particles, moved to HSE06's gap, without excitons, local fields, phonons or spin–orbit coupling", "program": "dft", "known_error": "In our tests on three crystals of molecules or rare-gas atoms the refractive index was 6 to 9% too high, partly because their relaxed cells are denser than the measured ones."}, "notes": ["Local fields, which are strong in a molecule or a molecular ion, would lower the index most along its bonds, and can halve the birefringence, though they hardly changed a carbonate's.", "The onsets rest on HSE06's gap, which is too narrow in such crystals, and leave out excitons, which lower a real edge and so take back much of that error, or reverse it. In our two tests, that gap lay 0.3 and 0.4 eV above the measured edge of absorption.", "Coordinates of k are in the reciprocal axes of the conventional cell.", "The remaining notes are on the crystal's structure and ground state.", "In a crystal of molecules, the gap in r²SCAN+rVV10 was typically 35 to 45% narrower than by G₀W₀ in our tests."], "caution": "Some of these results are doubtful; see the notes after them.", "structure": {"cell": {"a": 6.144, "b": 9.159, "c": 9.776, "alpha": 63.64, "beta": 89.06, "gamma": 75.37}, "sites": [["C", "2i", 0.0767, 0.1375, 0.4811], ["C", "2i", 0.0829, 0.4824, 0.9496], ["C", "2i", 0.0943, 0.9026, 0.4259], ["C", "2i", 0.1121, 0.3382, 0.9273], ["C", "2i", 0.1711, 0.0404, 0.4072], ["C", "2i", 0.1996, 0.7973, 0.346], ["C", "2i", 0.2164, 0.5922, 0.8739], ["C", "2i", 0.2655, 0.3097, 0.8313], ["C", "2i", 0.3639, 0.5586, 0.7773], ["H", "2i", 0.0171, 0.2468, 0.9828], ["H", "2i", 0.1269, 0.989, 0.8705], ["H", "2i", 0.2101, 0.7042, 0.8882], ["H", "2i", 0.2968, 0.199, 0.8119], ["H", "2i", 0.2504, 0.8755, 0.0326], ["H", "2i", 0.4666, 0.6408, 0.7123], ["H", "2i", 0.4965, 0.3967, 0.6798], ["O", "2i", 0.1247, 0.8512, 0.2089], ["O", "2i", 0.2677, 0.9012, 0.9257], ["O", "2i", 0.3547, 0.6663, 0.424], ["N", "2i", 0.3842, 0.4204, 0.7576], ["Cl", "2i", 0.1691, 0.3087, 0.4595], ["Cl", "2i", 0.3827, 0.087, 0.2906]], "relaxed_in": "r²SCAN+rVV10", "starting_structure": "a measured one from the Crystallography Open Database"}, "values": {"refractive_index_at_long_wavelengths": 1.81, "electronic_permittivity": 3.28, "refractive_index_at_589_nm": 1.87, "refractive_index_at_589_nm_by_polarisation": {"at 53° from a": 1.59, "at 14° from b": 1.95, "at 42° from c": 2.03}, "birefringence_at_long_wavelengths": 0.377, "birefringence_at_589_nm": 0.436, "abbe_number": 18, "onset_of_direct_absorption_at_1_per_μm_eV": 3.16, "onset_above_band_gap_eV": 0.1, "onset_of_direct_absorption_at_10_per_μm_eV": 4.54, "direct_absorption_at_589_nm_per_μm": 0, "efficiency_of_an_ideal_solar_cell_0.5_μm_thick_by_direct_absorption_percent": 1.3}, "ground_state": {"method": "r²SCAN+rVV10", "program": "dft", "energy_above_hull_meV_per_atom": 252, "magnetic_order": "none"}, "notes_on_the_results": {"notes": ["Every transition is moved up by 0.78 eV, which makes the least direct gap 3.10 eV, as in HSE06. The band gap in HSE06 is 3.06 eV, and without phonons nothing is absorbed between the two.", "The transition across r²SCAN+rVV10's least direct gap, at the zone-boundary point k = (0, 0.5, 0), is forbidden or nearly so: its Kane energy 2|p|²/m is under 0.01 eV. The first transition at that point whose mean Kane energy is 1 eV or more lies 1.72 eV higher.", "Some polarisation reaches 1 per μm at 3.15 eV, but from 3.32 to 3.72 eV none does, and only at 4.10 eV do they all. The first polarisation lies at 33° from b and the last at 50° from c, 71° apart. In between, the strongest absorption falls back to 0.00 per μm, at 3.56 eV.", "Up to 10 eV, the mean ε₂, smoothed by 0.1 eV, has peaks of 6.1 at 5.1 eV, 2.2 at 6.0 eV and 1.5 at 8.3 eV.", "Sunlight (AM1.5G) offers 1.6 mA/cm² above the band gap of 3.06 eV, of which a film 500 nm thick on a mirror, with no reflection at its front, absorbs 0.5. With only the radiative loss of a perfect absorber with that gap, a film's efficiency would be 1.3%.", "A weaker band lies below the main absorption, and the onset at 1 per μm may be either's.", "The remaining notes are on the crystal's structure and ground state.", "Its volume ends 5% smaller than in the measured structure from which it began. The calculation leaves out thermal and zero-point expansion."]}, "run_times": {"this_property": ["HSE06 single point with band energies (44 atoms, 24 k-points, bands at 4 k-points): 27 s on 32 vCPUs (Intel Xeon).", "r²SCAN+rVV10 single point with independent-particle optics (44 atoms, 45 k-points, 192 bands, k·p interpolation between the k-points): 26 s on 16 vCPUs (AMD EPYC).", "r²SCAN+rVV10 single point with independent-particle optics (44 atoms, 45 k-points, 1 k-point for the optics, 59 empty bands): 38 s on 16 vCPUs (Intel Xeon).", "Together these used 31 vCPU-minutes."]}}